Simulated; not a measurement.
{"formula": "LaAg2BiS4", "space_group": "P2/m", "property": "infrared spectrum", "method": {"name": "r²SCAN, from the harmonic vibrations at Γ and the Born charges", "program": "dft", "known_error": "In our tests of r²SCAN on 200 measured infrared and Raman lines of 41 crystals, half of the frequencies were within 1.6% and nine in ten within 7%, soft ones worst, but no intensity was compared with a measurement."}, "notes": ["By symmetry, the optical modes are 4Ag + 2Bg, seen in Raman spectra alone; and 5Au + 10Bu, seen in infrared spectra alone.", "Only a few kinds of bond are examined in naming a mode's motion, so it may also stretch others.", "The lines are at their harmonic, transverse frequencies, and a negative one is imaginary. Stability away from Γ wasn't calculated. Intensities are areas, averaged over directions and for a mole of the formula as it's written. A relative one has the largest as 100, and is null where symmetry forbids the line. Brackets give the direction of the field that is absorbed. Only the main shares of the kinetic energy are given.", "The values leave out spin–orbit coupling.", "The remaining notes are on the crystal's structure and ground state.", "r²SCAN puts Cu's and Ag's filled d levels too high, so such a compound's gap is typically 0.6 to 1.1 eV too narrow, and can close.", "With spin–orbit coupling a gap in r²SCAN is usually too narrow, so it needn't be nearer the real one than the gap without."], "caution": "Some of these results are doubtful; see the notes after them.", "structure": {"cell": {"a": 6.639, "b": 4.141, "c": 7.183, "beta": 112.1}, "sites": [["Ag", "1a", 0, 0, 0], ["Ag", "1f", 0, 0.5, 0.5], ["La", "1e", 0.5, 0.5, 0], ["Bi", "1g", 0.5, 0, 0.5], ["S", "2m", 0.2467, 0, 0.7399], ["S", "2n", 0.2418, 0.5, 0.2483]], "relaxed_in": "r²SCAN", "starting_structure": "a calculated one from the Alexandria database"}, "values": {"infrared_active_lines": 15, "strongest_line_cm-1": 121, "its_intensity_km_per_mol": 988, "total_intensity_km_per_mol": 4779, "highest_polar_longitudinal_frequency_cm-1": 260, "lines": [{"frequency_cm-1": -14, "symmetry": "Bu (⊥ b)", "relative_intensity": 31, "raman_active": false, "kinetic_energy": "Ag 67%, S 22%", "motion": "stretches Ag–S"}, {"frequency_cm-1": 34, "symmetry": "Bu (⊥ b)", "relative_intensity": 1, "raman_active": false, "kinetic_energy": "Ag 78%"}, {"frequency_cm-1": 34, "symmetry": "Au (∥ b)", "relative_intensity": 73, "raman_active": false, "kinetic_energy": "Bi 45%, S 29%, La 23%", "motion": "stretches Bi–S"}, {"frequency_cm-1": 42, "symmetry": "Bu (⊥ b)", "relative_intensity": 6, "raman_active": false, "kinetic_energy": "La 43%, Ag 35%"}, {"frequency_cm-1": 45, "symmetry": "Au (∥ b)", "relative_intensity": 1, "raman_active": false, "kinetic_energy": "Ag 89%"}, {"frequency_cm-1": 51, "symmetry": "Bu (⊥ b)", "relative_intensity": 1, "raman_active": false, "kinetic_energy": "Ag 83%"}, {"frequency_cm-1": 57, "symmetry": "Au (∥ b)", "relative_intensity": 0, "raman_active": false, "kinetic_energy": "Ag 72%, Bi 17%"}, {"frequency_cm-1": 60, "symmetry": "Bu (⊥ b)", "relative_intensity": 17, "raman_active": false, "kinetic_energy": "Ag 51%, Bi 26%"}, {"frequency_cm-1": 100, "symmetry": "Au (∥ b)", "relative_intensity": 84, "raman_active": false, "kinetic_energy": "S 63%, La 32%", "motion": "stretches Ag–S and Bi–S"}, {"frequency_cm-1": 113, "symmetry": "Bu (⊥ b)", "relative_intensity": 45, "raman_active": false, "kinetic_energy": "Bi 41%, S 33%, Ag 17%"}, {"frequency_cm-1": 121, "symmetry": "Bu (⊥ b)", "relative_intensity": 100, "raman_active": false, "kinetic_energy": "S 56%, La 43%"}, {"frequency_cm-1": 157, "symmetry": "Bu (⊥ b)", "relative_intensity": 36, "raman_active": false, "kinetic_energy": "S 62%, Bi 26%", "motion": "stretches Bi–S"}, {"frequency_cm-1": 175, "symmetry": "Ag", "relative_intensity": null, "raman_active": true, "kinetic_energy": "S 100%", "motion": "stretches Bi–S and Ag–S"}, {"frequency_cm-1": 177, "symmetry": "Bg", "relative_intensity": null, "raman_active": true, "kinetic_energy": "S 100%", "motion": "stretches Bi–S and Ag–S"}, {"frequency_cm-1": 195, "symmetry": "Ag", "relative_intensity": null, "raman_active": true, "kinetic_energy": "S 100%", "motion": "stretches Ag–S"}, {"frequency_cm-1": 195, "symmetry": "Au (∥ b)", "relative_intensity": 42, "raman_active": false, "kinetic_energy": "S 83%, La 16%", "motion": "stretches Ag–S"}, {"frequency_cm-1": 198, "symmetry": "Bg", "relative_intensity": null, "raman_active": true, "kinetic_energy": "S 100%", "motion": "stretches Ag–S"}, {"frequency_cm-1": 205, "symmetry": "Bu (⊥ b)", "relative_intensity": 33, "raman_active": false, "kinetic_energy": "S 73%, La 23%"}, {"frequency_cm-1": 225, "symmetry": "Bu (⊥ b)", "relative_intensity": 12, "raman_active": false, "kinetic_energy": "S 85%"}, {"frequency_cm-1": 238, "symmetry": "Ag", "relative_intensity": null, "raman_active": true, "kinetic_energy": "S 100%", "motion": "stretches Bi–S and Ag–S"}, {"frequency_cm-1": 273, "symmetry": "Ag", "relative_intensity": null, "raman_active": true, "kinetic_energy": "S 100%", "motion": "stretches Ag–S"}]}, "ground_state": {"method": "r²SCAN", "program": "dft", "energy_above_hull_meV_per_atom": 59, "magnetic_order": "none"}, "notes_on_the_results": {"notes": ["The second strongest line, at 100 cm⁻¹, is 84% as strong as the strongest, so a small error could make them change places.", "The Born charges, as means over directions and each element's atoms, are 1.70 for Ag, 3.90 for La, 5.33 for Bi and −3.16 for S. A line's dipole needn't follow from the mean Born charges, since their principal values run from 1.08 to 2.18 for Ag, from 2.59 to 4.96 for La, from 3.49 to 6.73 for Bi and from −4.23 to −2.23 for S.", "The lowest vibration at Γ, at 14i cm⁻¹, is too near zero to tell whether the crystal would distort."]}, "run_times": {"this_property": ["r²SCAN DFPT Γ-point phonons, permittivity and Born charges with their ground state (8 atoms, 120 k-points, further k-points of its own for the field's response): 85 s on 16 vCPUs (Intel Xeon).", "r²SCAN DFPT Γ-point phonons with their ground state (8 atoms, 490 k-points): 1.9 min on 16 vCPUs (Intel Xeon).", "Together these used 53 vCPU-minutes."]}}